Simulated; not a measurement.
{"film": "Ni", "face": "Ni(111)", "precursor": "NiCl2", "co_reactants": ["HCOOH"], "about": "A calculated cycle of thermal atomic layer deposition (ALD), in growth on one face of the film itself, so it says nothing of nucleation on another material. Its values are calculated, and use a measurement only where they say so. The precursor and the process may never have been tried, and volatility wasn't calculated. * marks an adsorbed species, (g) a gas and (s) a solid. Formulas show which atoms are joined, and no multiple bonds.", "caveat": "In rev-vdW-DF2's tests of this slab with Cl, CO and an adatom, a finer k-mesh than the energies' moved an energy of adsorption by up to 0.01 eV (0.8%), a wider cell (where the site was the same) by 0.007 eV (0.4%), and more held layers by 0.01 eV (0.6%), where the percentages are of those energies' mean size. r²SCAN+rVV10 makes the clean slab a stronger magnet than rev-vdW-DF2 does (0.81 μB an atom against 0.65), and can stand apart on it: counted from CH₄ and H₂, it puts a C atom 0.48 eV higher, against at most 0.13 on the pure metals without spin.", "series": ["Thermal ALD on Ni(111) with HCOOH, in which the metal's precursor changes", "Thermal ALD on Ni(111) from NiCl2, in which the co-reactant changes", "Thermal ALD from NiCl2 and HCOOH, in which the film or its face changes"], "conditions": "NiCl2 at 10 Pa for 2 s, then HCOOH at 100 Pa for 10 s, each followed by 5 s in vacuum. Single NiCl2 units are in equilibrium with larger molecules, which are taken to land as such units with no barrier.", "method": {"slab": "The slab was cut from the crystal at rev-vdW-DF2's lattice (a = 3.497 Å), and is 6.1 Å thick, with its lowest 50% of atoms held. It's a magnet in rev-vdW-DF2, with up to 0.7 μB on an atom, and the learned potentials that proposed its structures take no spin.", "dft": "Plane-wave PAW DFT in our DFT code. Each adsorbed fragment and each step was calculated alone on a slab about 11 to 14 Å wide. Learned potentials proposed poses and paths, and rev-vdW-DF2 gave the structures and the adsorbates' harmonic vibrations. r²SCAN+rVV10, optB88-vdW and RPBE are single points on those. optB88-vdW is close kin to rev-vdW-DF2, so their agreement shows little. RPBE has no dispersion, and can leave a molecule unbound on those structures, which acts as a false barrier to its landing, so its kinetics means little for bulky precursors.", "network": "The steps were listed by rule: the loss of each ligand, the scissions of small fragments, chosen transfers of H and of ligands, and the ways to volatile products. A step outside that list may be faster. A metal complex or silane that any of our cycles doses is taken only in the pose in which it lands, even where a step makes it on the face. Some have a form that is lower by 0.2 to about 2 eV, so such a step can be far too slow. No step here joins C* to C2*, which can matter. ", "rates": "Harmonic transition-state theory, on the adsorbates' own modes less a saddle's lowest, with those under 50 cm⁻¹ raised to that, and ideal gases with their full entropy. There's no tunnelling, and equivalent paths count once. Diffusion and a molecule's landing in its adsorbed state are assumed to have no barrier. An atom joins or leaves a solid, with no barrier, as a bare adatom. On a flat face a lone one usually lies well above the solid, so the last ligand may leave more easily at a real step or island. A metal atom can also do so with one of the face's O, as at a kink, and in a further run with one halogen. Either can give etching, which may or may not be real. Where DFT's layers of a compound film's own elements, or of Al or Zn, gather into islands, atoms also pass straight between those and the solids, which can speed etching as well as growth, though a step's values are a lone adatom's. Other atoms first have to leave theirs.", "simulation": "Our own mean-field rate equations, with 15 sites a nm² and nothing fitted to measurements, ran from the clean face for up to 100 cycles. Residues can go on building up for thousands, so even a growth that isn't marked as still changing may later fall, or stop. By-products never return, one with a metal, Si or B but no C or H leaves no faster than its vapour pressure in that functional allows (where it isn't also a reactant, and the calculated solids and 100 Pa of O2 can make it up; RPBE's is often many powers of ten above the others', and can give false etching), and the face keeps its structure. In a cycle, residues stay on top and block the face, and a solid that their chemical potentials favour is only noted. The precursor was also run by itself, on the steps that all its cycles on this face share, and once more with its metal's carbides, nitrides, oxides and phosphides free to grow and one atomic layer of the film within reach. Any carbon of its own can also become graphite, with no barrier, in a third such run, and in no other. In those three its own O, and its N except on a nitride, are crowded as its other fragments are. No other solid has a surface of its own, so the model can miss the growth of an oxide that ends a real window. The cycles ended sooner only where they repeated exactly, or were very slow to integrate. Any others are marked as still changing if their deposit varied by over 5% plus 0.005 atoms a nm² in the last 30, unless they swing. A swing's mean can depend on the time steps. Bare foreign adatoms that are under 1e-20 a site name no solid, unless the face also holds islands of them, or bare carbon chains.", "crowding": "A fragment's binding weakens as in DFT's layers of it, or of one with the same two or more atoms other than H, and steeply beyond the densest, which a small cell can make too sharp for a large ligand. Any other, and NH3, is raised by the layer's spreading pressure times its van der Waals footprint, and if it's volatile by at most its binding. Any attraction in DFT's layers is left out, unless single atoms gather into islands. A gas with a calculated vapour pressure counts as volatile above 1e-4 Pa, a sharp switch that can itself start or stop the growth. Only this cycle's own layers lend their curves, so another cycle on this face may crowd the same fragment differently. A molecule that may lie on top of the layer takes almost no room, so one that evaporates slowly can pile up past a layer. A metal complex's saddle is raised as its reactants are, and any other by the mean of its two sides. There are no hydrogen bonds between unlike species, so NH3 and H2O are hindered too much. In 5678 of our rev-vdW-DF2 calculations of a fragment or a saddle in a layer of another, made after this rule was chosen, the mean rise was 0.52 eV, and 0.80 eV by this rule, whose mean error was 0.50 eV (77% of the rises' mean size). 40% of those layers were of O, CO, Cl or F, and 75% on pure metals. A full layer can jam, since a step's products need their whole size in it, which can give a false lack of growth. Growth can be very sensitive to those sizes: making one residue 7% smaller cut one cycle's a hundredfold, and giving fragments that differ only in H their own sizes, in place of one, moved some onsets by over 200 K, in several functionals alike. The model also assumes that H crowds only H, that bare metal atoms crowd only each other, that a co-reactant's own O, N, halogen, Si, B, Al or Zn species crowd only each other (but for O beside a halide or oxide precursor), and that all the rest crowd each other. In DFT's layers those groups do crowd each other. The assumption stands in for a real layer's defects and for reactions on top of it, so the groups' amounts can add up to more than a real face holds. One further run has a single group."}, "checks_against_measurements": ["This model missed our pass mark against published processes (70% of each outcome right, and temperatures within 50 K, better than guessing their median and 75% in order). So did an earlier version, whose cases guided its changes. It ran at its own doses, on flat faces, and is fitted to no case, but wasn't built blind to any. Growth counted, self-limited or not, at any temperature that the paper tried, unless one foreign solid stayed favoured. The figures are rev-vdW-DF2's. Its new cases are too few for a pass. Of 6 processes that grew the metal, it grew it in 3, but all of those are just old cases with one more dose. In 6 that grew an oxide or a nitride, it grew no metal, but nothing else either. For 7 precursors, its temperatures of decomposition were a mean 219 K from the published ones (42% of the absolute temperature; +162 K with its sign), or 120 K (23%; +40 K) if their carbon can become graphite, against 85 K for guessing their median. Many of the published ones are only upper bounds, and one is disputed. On the old cases, which are no test of the changes, it grew the metal in 19 of the 24 that did (RPBE in 4, and rev-vdW-DF2 in 2 if every adsorbate crowds every other), and wrongly in 3 of the 11 that didn't. It was off by 78 K (16%; +58 K) in 18 lowest reported temperatures of growth, against 47 K for guessing, and by 267 K (50%; +255 K) in 8 of decomposition, or 126 K (24%; +37 K) with graphite, against 86 K. Temperatures outside 50 to 650 °C count as those ends, and without graphite 9 of the 15 precursors didn't decompose below 650 °C. Most of the processes that grew the metal burn the ligands of Ru, Rh or Ir, and none confirms the model's growth from a chloride, or of a silicide or an aluminide.", "The model also missed our pass mark on published processes for Co, Cu, Ni, Pt, W and four nitrides, with no silicide or aluminide among them. They were listed beforehand, but the model was then changed after runs on closely related cycles, and a few weren't calculated. In rev-vdW-DF2 it grew the metal in 13 of 15 that did (7 if every adsorbate crowds every other, and 4 in RPBE), though two of those were only a Cu precursor's own decomposition. The count stayed at 13 until more of nitrogen's steps were added, which made it 14, but that came after these results had been seen, so the gain is no test. It grew the metal in just 2 of 12 more that had been set aside as poorer tests. It grew a conducting nitride in 2 of 10 that did, and only from 450 °C. Of 28 that gave an oxide, another nitride or nothing, it wrongly grew the conductor in 11 (4 with that crowding), and nothing in 14. With O₂ or O₃ as the only co-reactant, all 12 processes of Co, Cu, Ni and W really gave oxides, but it gave the metal in 7. It was off by a mean 122 K (23% of the absolute temperature; +89 K with its sign) in 11 lowest reported temperatures of growth, most of all on the nitrides, against 79 K for guessing their median. In 11 temperatures of decomposition, many only bounds and none on Cu or Ni, it was off by 264 K (51%; +264 K), or 135 K (26%; +84 K) with graphite, against 66 K. Those figures count as 650 °C the 2 that didn't grow below that, and the 7 that didn't decompose (1 with graphite).", "Against the tabulated enthalpies of 26 whole reactions of 12 precursors (halides, carbonyls and RuO₄), for each molecule of precursor, the mean absolute error was 1.57 eV (47% of the mean size) in rev-vdW-DF2, 1.59 (47%) in r²SCAN+rVV10, 1.94 (57%) in optB88-vdW and 1.76 (52%) in RPBE. Every one was too far uphill in every method, so the methods' spread doesn't show this error. VASP repeated three of them in all but RPBE, and was a further 0.05 to 0.36 eV uphill (2% to 13% of the error). In rev-vdW-DF2, 93 differences between them of over 0.3 eV (5.1 on average) were 15% off, and 95% had the right sign. So rev-vdW-DF2 missed our pass mark (0.5 eV and 15%). For 3 that burn two precursors' ligands, the mean absolute error was 5.53 eV (8.9% of the mean size) in rev-vdW-DF2, 4.46 (7.1%) in r²SCAN+rVV10, 5.67 (9.1%) in optB88-vdW and 4.88 (7.8%) in RPBE. So rev-vdW-DF2 missed our pass mark (the same).", "Against 15 barriers of small molecules on Ru, Rh, Ir and NiAl, derived from measurements (three are those of functionals that match molecular beams, one of them RPBE), the mean absolute error was 0.41 eV (46% of the mean size) in rev-vdW-DF2, 0.50 (55%) in r²SCAN+rVV10, 0.35 (39%) in optB88-vdW and 0.16 (18%) in RPBE. On average rev-vdW-DF2 put the 7 from the gas 0.56 eV (77%) too low, the 5 splittings on the surface 0.29 eV (31%) too low and the 3 recombinations 0.28 eV (22%) too high. In rev-vdW-DF2, 29 differences between them of over 0.2 eV (0.87 on average) were 58% off, and 86% had the right sign. So rev-vdW-DF2 missed our pass mark (0.2 eV and 25%, with differences under 50% off and 85% right in sign). RPBE met it. Trends between faces are barely tested. No measured case had a halogen, a precursor or a large ligand, or was on Mo or a silicide.", "Against 9 binding energies of H, O and small molecules on Ru, Rh and Ir, derived from measurements, the mean absolute error was 0.33 eV (29% of the mean size) in rev-vdW-DF2, 0.49 (43%) in r²SCAN+rVV10, 0.33 (29%) in optB88-vdW and 0.29 (25%) in RPBE. In rev-vdW-DF2, all of them were too strong. RPBE's error is mostly that of NH₃ and two alkanes, which it binds too weakly or not at all. In rev-vdW-DF2, 7 differences between them of over 0.2 eV (0.61 on average) were 25% off, and 100% had the right sign. So rev-vdW-DF2 missed our pass mark (0.2 eV and 25%, with differences under 50% off and 85% right in sign). Trends between faces are barely tested. No measured case had a halogen, a precursor or a large ligand, or was on Mo or a compound."], "this_network": {"fragments": 41, "steps": {"with a saddle": 66, "with an estimated top": 4, "dropped, since a fragment of theirs falls apart by itself": 1}, "layers": 12}, "how_steps_are_given": "Each functional's list is the reaction energy and the barrier (electronic, in eV), and log10 of the rate constant per second at 200, 300 and 400 °C. All are for the bare face, and count from reactants that lie apart, so crowding changes them. A rate is the constant times each reactant's coverage, and a landing's is for one site at its dose's pressure. The bonds and the prefactor are rev-vdW-DF2's, and the prefactor goes with the electronic barrier at 300 °C. The lists of fastest steps rank only scissions, chosen transfers and desorption, and not additions or most other reverse steps, which may be faster.", "cycle": {"simulation": "rev-vdW-DF2's at 300 °C", "outcome": "self-limited growth", "its last cycle's balance for each Ni atom, to two figures, without traces but with side reactions, which an endless supply of gas can make huge": "0.91 NiCl2(g) + 2700 HCOOH(g) → Ni(s) + 2700 CO2(g) + 4.9 CO(g) + 2700 H2(g) + 1.9 HCl(g) + 4.9 H2O(g)", "route": "One closed route along that cycle's net flows, for one unit of Ni. Others run beside it, so its net reaction needn't be the balance.", "net": {"reaction": "NiCl2(g) + HCOOH(g) → Ni(s) + CO2(g) + 2 HCl(g)", "electronic energy, and free energy at 200, 300 and 400 °C with each gas at 1 bar, in eV": {"rev-vdW-DF2": [-1.41, -1.99, -2.07, -2.16], "r²SCAN+rVV10": [-1.0, -1.58, -1.66, -1.75], "optB88-vdW": [-1.3, -1.88, -1.96, -2.05], "RPBE": [-1.08, -1.65, -1.74, -1.82]}, "agreement": "The functionals agree on the sign at 300 °C, where they differ by up to 0.41 eV, or 22% of its mean size.", "by_other_methods": {"about": "Enthalpy at 298 K, partly from measurement. The gases and the solid's free atoms are in each method, in Gaussians, with rev-vdW-DF2's vibrations. The atoms condense by their elements' measured enthalpies of sublimation (CRC Handbook, 2000), and a compound forms from its elements in rev-vdW-DF2. It has no spin–orbit coupling, whose lowering of a heavy atom would put deposition further downhill. No rate or simulation uses it. Against the tabulated enthalpies of 12 reductions of gaseous halides and oxides by H₂, the mean absolute error was 0.46 eV (20% of the mean size) in ωB97M-V, 0.55 (23%) in ωB97M(2) and 0.35 (15%) in CCSD(T). So ωB97M-V missed our pass mark (0.5 eV and 15%). On the 26 reactions by which the slabs' methods were checked, the mean absolute error was 0.72 eV (21% of the mean size) in ωB97M-V, 0.85 (25%) in ωB97M(2) and 0.32 (9.4%) in CCSD(T). On the 3 that burn ligands, the mean absolute error was 1.68 eV (2.7% of the mean size) in ωB97M-V, 1.68 (2.7%) in ωB97M(2) and 0.32 (2.1%) in CCSD(T) (on the 1 that gave a value). No scored case had Rh or Ir. The double hybrid ωB97M(2) can break down on Ni and Co complexes: it gives 4.0 eV for Ni(CO)4 → Ni + 4 CO, over twice CCSD(T)'s 1.9. No scored case had Co.", "enthalpy_at_25_°C_eV": {"CCSD(T)": -1.32, "ωB97M-V": -1.32, "ωB97M(2)": -1.19}}}, "doses": [{"dose": "NiCl2", "sum": "NiCl2(g) → Ni(s) + 2 Cl*", "steps": [{"step": "NiCl2(g) → NiCl2*", "rev-vdW-DF2": [-3.18, 0.0], "r²SCAN+rVV10": [0.0], "optB88-vdW": [-3.14, 0.0, 3.5], "RPBE": [-1.83, 0.0, 3.9]}, {"step": "NiCl2* → NiCl* + Cl*", "rev-vdW-DF2": [0.14, 0.32, 9.3, 9.8, 10.3], "r²SCAN+rVV10": [0.07, 0.27, 9.8, 10.3, 10.6], "optB88-vdW": [0.14, 0.32, 9.3, 9.9, 10.3], "RPBE": [0.12, 0.31, 9.4, 10.0, 10.4], "bonds_at_the_saddle": "Ni–Cl 2.81 Å", "log10_prefactor": 12.7}, {"step": "NiCl* → Ni* + Cl*", "rev-vdW-DF2": [0.01, 0.23, 9.9, 10.4, 10.7], "r²SCAN+rVV10": [-0.02, 0.14, 10.9, 11.2, 11.4], "optB88-vdW": [0.05, 0.28, 9.5, 10.0, 10.4], "RPBE": [0.12, 0.37, 8.5, 9.1, 9.6], "bonds_at_the_saddle": "Ni–Cl 2.77 Å", "log10_prefactor": 12.4}, {"step": "Ni* → Ni(s)", "reaction_energy_eV": {"rev-vdW-DF2": -1.17, "r²SCAN+rVV10": -1.26, "optB88-vdW": -1.11, "RPBE": -1.05}}]}, {"dose": "HCOOH", "sum": "HCOOH(g) + 2 Cl* → CO2(g) + 2 HCl(g)", "steps": [{"step": "HCOOH(g) → HCOOH*", "rev-vdW-DF2": [-0.67, 0.0, 5.1, 5.0, 5.0], "r²SCAN+rVV10": [-0.84, 0.0, 5.1, 5.0, 5.0], "optB88-vdW": [-0.71, 0.0, 5.1, 5.0, 5.0], "RPBE": [-0.05, 0.0, 1.9, 1.9, 2.0]}, {"step": "HCOOH* → HCOO* + H*", "rev-vdW-DF2": [-0.71, 0.37, 10.8, 11.2, 11.5], "r²SCAN+rVV10": [-1.0, 0.38, 10.8, 11.2, 11.5], "optB88-vdW": [-0.73, 0.38, 10.8, 11.2, 11.5], "RPBE": [-0.52, 0.45, 9.9, 10.5, 10.9], "bonds_at_the_saddle": "O–H 1.48 Å", "log10_prefactor": 14.5}, {"step": "HCOO* → CO2* + H*", "rev-vdW-DF2": [0.16, 0.99, 4.2, 5.8, 6.9], "r²SCAN+rVV10": [0.48, 0.95, 4.7, 6.2, 7.3], "optB88-vdW": [0.22, 1.11, 2.9, 4.7, 6.0], "RPBE": [-0.23, 1.16, 2.4, 4.3, 5.7], "bonds_at_the_saddle": "C–H 1.56 Å", "log10_prefactor": 14.5}, {"step": "CO2* → CO2(g)", "rev-vdW-DF2": [0.15, 0.15, 12.5, 12.6, 12.7], "r²SCAN+rVV10": [0.22, 0.22, 11.8, 12.0, 12.2], "optB88-vdW": [0.21, 0.21, 11.9, 12.1, 12.3], "RPBE": [-0.08, 0.0, 13.0, 13.1, 13.1], "log10_prefactor": 14.0}, {"step": "Cl* + H* → HCl*", "times": "2", "note": "Its top isn't a converged saddle, but is held where a learned potential's was.", "rev-vdW-DF2": [1.69, 1.76, -0.1], "r²SCAN+rVV10": [1.96, 2.07, -6.8, -2.8, 0.0], "optB88-vdW": [1.63, 1.68, -2.6, 0.6, 2.9], "RPBE": [1.41, 1.41, 0.2, 3.0, 5.0], "log10_prefactor": 15.4}, {"step": "HCl* → HCl(g)", "times": "2", "rev-vdW-DF2": [0.23, 0.23, 11.3, 11.6, 11.8], "r²SCAN+rVV10": [0.32, 0.32, 10.4, 10.8, 11.1], "optB88-vdW": [0.26, 0.26, 11.0, 11.4, 11.6], "RPBE": [-0.19, 0.0, 13.0, 13.1, 13.1], "log10_prefactor": 13.7}]}]}, "competing_reactions": {"fastest_steps_of_each_reactant_and_ligand": {"NiCl2*": [{"step": "NiCl2* → NiCl* + Cl*", "values": "as above"}, {"step": "NiCl2* + H* → NiCl* + HCl*", "note": "Its top is the highest of several saddles.", "rev-vdW-DF2": [1.83, 1.87, -5.4, -1.8, 0.7], "r²SCAN+rVV10": [2.04, 2.1, -7.9, -3.9, -1.1], "optB88-vdW": [1.77, 1.78, -4.5, -1.0, 1.4], "RPBE": [1.53, 1.53, -1.3, 1.8, 3.9], "bonds_at_the_saddle": "Ni–Cl 3.53 Å, Cl–H 1.30 Å", "log10_prefactor": 14.6}, {"step": "NiCl2* → NiCl2(g)", "rev-vdW-DF2": [3.18, 3.18, -16.5, -10.7, -6.7], "r²SCAN+rVV10": [-17.1, -11.3, -7.2], "optB88-vdW": [3.14, 3.14, -16.1, -10.4, -6.4], "RPBE": [1.83, 1.83, -2.2, 1.1, 3.3], "log10_prefactor": 17.2}], "HCOOH*": [{"step": "HCOOH* → HCOO* + H*", "values": "as above"}, {"step": "HCOOH* → HCOOH(g)", "rev-vdW-DF2": [0.67, 0.67, 9.7, 10.8, 11.5], "r²SCAN+rVV10": [0.84, 0.84, 7.8, 9.3, 10.2], "optB88-vdW": [0.71, 0.71, 9.2, 10.4, 11.2], "RPBE": [0.05, 0.05, 13.0, 13.1, 13.1], "log10_prefactor": 16.6}, {"step": "HCOOH* → COOH* + H*", "rev-vdW-DF2": [-0.4, 0.52, 8.0, 8.8, 9.3], "r²SCAN+rVV10": [-0.5, 0.44, 8.8, 9.4, 9.9], "optB88-vdW": [-0.33, 0.59, 7.2, 8.1, 8.8], "RPBE": [-0.18, 0.72, 5.8, 7.0, 7.8], "bonds_at_the_saddle": "C–H 1.33 Å", "log10_prefactor": 13.3}]}, "the_precursor_alone": {"about": "One dose and purge of the precursor on the clean face at 400 °C, in rev-vdW-DF2's simulation.", "gases_given_off_less_taken_up_per_nm2": {"NiCl2(g)": -6.2, "[NiCl2]2(g)": -0.019}, "left_on_each_nm2": {"Cl*": 7.7}, "doubt": "For its gases to leave at 400 °C, the model's crowding has to weaken their binding: Cl2's by at least 2.2 eV. On a real face they may stay, or react in another way.", "one_of_its_routes": "NiCl2(g) → Ni(s) + 2 Cl*", "steps": [{"step": "NiCl2(g) → NiCl2*", "values": "as above"}, {"step": "NiCl2* → NiCl* + Cl*", "values": "as above"}, {"step": "NiCl* → Ni* + Cl*", "values": "as above"}, {"step": "Ni* → Ni(s)", "values": "as above"}]}, "by_thermodynamics": {"about": "Each reactant's most favourable overall reaction by itself or with the film, whatever its rate, among the calculated solids and this network's gases, by rev-vdW-DF2's free energy at 300 °C.", "NiCl2": {"reaction": "NiCl2(g) → NiCl2(s)", "electronic energy, and free energy at 200, 300 and 400 °C with each gas at 1 bar, in eV": {"rev-vdW-DF2": [-2.03, -1.04, -0.84, -0.64], "r²SCAN+rVV10": [-2.61, -1.61, -1.41, -1.22], "optB88-vdW": [-2.18, -1.18, -0.99, -0.79], "RPBE": [-0.91, 0.09, 0.29, 0.48]}, "agreement": "The functionals disagree on the sign at 300 °C, where they differ by up to 1.70 eV, or 193% of its mean size."}, "HCOOH": {"reaction": "HCOOH(g) → 3/4 CO2(g) + 1/4 CH4(g) + 1/2 H2O(g)", "electronic energy, and free energy at 200, 300 and 400 °C with each gas at 1 bar, in eV": {"rev-vdW-DF2": [-0.48, -0.78, -0.84, -0.9], "r²SCAN+rVV10": [-0.51, -0.81, -0.87, -0.93], "optB88-vdW": [-0.5, -0.8, -0.86, -0.92], "RPBE": [-0.62, -0.92, -0.98, -1.04]}, "agreement": "The functionals agree on the sign at 300 °C, where they differ by up to 0.14 eV, or 16% of its mean size."}}, "decomposition_in_the_gas": {"method": "Single points in Gaussian bases in our DFT code, on PBE0-D3(BJ) structures, for the single steps that a search with the learned potential OrbMol-v2 found likeliest. Saddles have transition-state theory's rates, and bonds that break without one a ceiling, from rejoining at every collision. The rates are for 10 Pa of the vapour in 100 Pa of N2, and are forward ones alone, so less is lost where the products rejoin. Surfaces, chains and routes of several steps aren't counted, and can be far faster. Against 5 measured rates of silanes' and aluminium alkyls' eliminations at high pressure, the rates were off by a mean factor of 18.1 in ωB97M-V, 19.8 in PBE0-D3(BJ) and 86.0 in r²SCAN-D4. As free-energy barriers, in ωB97M-V, 8 differences between them of over 0.2 eV (0.68 on average) were 29% off, and 100% had the right sign. So ωB97M-V missed our pass mark (tenfold, with differences under 50% off and 85% right in sign). No transition metal's rate was checked, nor the slowing at low pressure. These rates aren't in the simulation.", "NiCl2": {"fastest_at_400_°C": "NiCl2 → NiCl + Cl", "doubts": ["These are the rates of the route through single NiCl2 alone, and neither the vapour's rate nor a ceiling on it: at 300 °C it's mostly oligomers, which may decompose far faster by themselves."], "log10 of the calculated channels' forward rate per second at 200, 300 and 400 °C": {"ωB97M-V": [-29.8, -21.9, -16.8], "PBE0-D3(BJ)": [-31.4, -23.2, -17.9], "r²SCAN-D4": [-35.1, -26.2, -20.6], "ωB97M(2)": [-28.6, -20.9, -16.0], "CCSD(T)": [-32.5, -24.1, -18.7]}, "notes_on_the_results": {"doubts": ["The splitting of Ni2Cl4 isn't counted as decomposition. In ωB97M-V, under 0.1% of the formula units in 10 Pa are single NiCl2 at 100 °C, and 96.7% at 400 °C. The total lacks their reactions with each other, and the oligomers' own channels."]}}, "HCOOH": {"fastest_at_400_°C": "HCOOH → H2O + CO", "log10 of the calculated channels' forward rate per second at 200, 300 and 400 °C": {"ωB97M-V": [-18.4, -13.1, -9.4], "PBE0-D3(BJ)": [-18.0, -12.8, -9.1], "r²SCAN-D4": [-16.7, -11.7, -8.2], "ωB97M(2)": [-18.3, -13.0, -9.3], "CCSD(T)": [-18.4, -13.1, -9.3]}}}}, "simulated_growth": {"about": "Simulated every 25 °C. Growth is the metal's atoms a nm² in the last cycle, and counts from 0.15. It's unlimited, as in chemical vapour deposition, if it's over 30 or if a dose of the precursor by itself still deposits over a quarter as much after 200 to 1,900 s of it, on the shared steps, which lack any traps or routes that this cycle's add. That deposit may then still be changing, by tenfold or more. What one reactant deposits otherwise is named at about that share, and etching is a net loss of the metal. Such rates assume an endless supply of gas. Self-limited growth needn't be saturated, since the cycle may clear the residues that stop a reactant by itself. A window is where growth is self-limited, the metal's share of the deposit is within 9 at.% of the film's, the precursor doesn't go on depositing with its residues, and no foreign solid is named. One is named only if it's favoured at the end of every dose (in unlimited growth, of the precursor's), among the elements and the incomplete set of compounds, nearly all binary, that were calculated. The face also has to hold over one atom a nm² of each of its foreign elements, even if only in whole ligands, so a solid may be favoured within a window too. Of several, the one that gains most for each of its atoms is named, though another may be more stable. All four functionals put every checked deposition from a halide, a carbonyl or RuO4 too far uphill, by about half of its enthalpy's mean size, so a lack of growth, or etching, may be false even where they agree.", "doubt": "For this halide the functionals may err downhill. rev-vdW-DF2's enthalpy of NiCl2(g) → Ni(s) + Cl2(g) at 25 °C is 0.29 eV, 63% under CCSD(T)'s 0.78 (which uses the metal's measured sublimation), and optB88-vdW's is near it. So their growth, above all by the precursor alone, may be false or begin too cold. With no Hubbard U, rev-vdW-DF2 forms NiO from its elements with a static energy of -1.50 eV, 40% less in size than r²SCAN+rVV10's -2.51, so it may miss an oxide. In rev-vdW-DF2 NiCl2's dose is over 10,000 times its vapour pressure at 50 to 275 °C, so it would probably just condense there. The model doesn't let it, so any growth there may be false.", "rev-vdW-DF2": {"°C": [100, 150, 200, 250, 300, 350, 400], "Ni in a cycle": [0, 0, 0.048, 0.52, 1.7, 2.1, 3.0], "Ni from the precursor alone": [0.02, 0, 0, 0, 0.053, 0.41], "at_200_°C_where_the_cycles_give_no_growth": {"left_on_each_nm2": {"Cl*": 8.2}, "most_limiting_step": "Cl* + H* → HCl*, in the dose and purge of HCOOH. Its barrier on the bare face is 1.76 eV. Made ten times faster both ways, it raises the growth a few cycles later from 0.048 to 0.38, the most of 9 tried that pile up no residue. Over the last 20 of 200 more cycles the mean growth is 0.38 with that haste, and 0.048 without."}}, "r²SCAN+rVV10": {"outcomes": {"50 to 275 °C": "no growth of Ni, with solid NiCl2 favoured", "300 °C": "self-limited growth, with solid NiCl2 favoured", "325 to 650 °C": "self-limited growth"}, "°C": [100, 150, 200, 250, 300, 350, 400], "Ni in a cycle": [0, 0, 0, 0.034, 0.27, 1.2, 3.1], "Ni from the precursor alone": [0.013, 0, 0, 0, 0, 0, 0], "at_275_°C_where_the_cycles_give_no_growth": {"left_on_each_nm2": {"Cl*": 8.7}, "most_limiting_step": "Cl* + H* → HCl*, in the dose and purge of HCOOH. Its barrier on the bare face is 2.07 eV. Made ten times faster both ways, it raises the growth a few cycles later from 0.11 to 0.49, the most of 9 tried that pile up no residue. Over the last 20 of 200 more cycles the mean growth is 0.49 with that haste, and 0.11 without."}}, "optB88-vdW": {"outcomes": {"50 to 200 °C": "no growth of Ni", "225 to 350 °C": "self-limited growth", "375 to 600 °C": "unlimited growth, with solid NiO favoured", "625 to 650 °C": "unlimited growth"}, "°C": [100, 150, 200, 250, 300, 350, 400], "Ni in a cycle": [0, 0.0052, 0.087, 0.87, 2.0, 1.9, 2.1], "Ni from the precursor alone": [0.017, 0, 0, 0, 0.028, 0.22, 1.1], "at_200_°C_where_the_cycles_give_no_growth": {"left_on_each_nm2": {"Cl*": 8.1}, "most_limiting_step": "Cl* + H* → HCl*, in the dose and purge of HCOOH. Its barrier on the bare face is 1.68 eV. Made ten times faster both ways, it raises the growth a few cycles later from 0.087 to 0.67, the most of 16 tried that pile up no residue. Over the last 20 of 200 more cycles the mean growth is 0.67 with that haste, and 0.087 without."}}, "RPBE": {"outcomes": {"50 to 250 °C": "no growth of Ni", "275 to 450 °C": "self-limited growth", "475 to 625 °C": "no growth of Ni", "650 °C": "unlimited growth"}, "°C": [100, 150, 200, 250, 300, 350, 400], "Ni in a cycle": [0, 0, 0.014, 0.075, 0.56, 0.93, 0.53], "Ni from the precursor alone": [0, 0, 0, 0, 0, 0, 0], "still_changing_in_the_last_cycle": "325 to 450 °C", "at_250_°C_where_the_cycles_give_no_growth": {"left_on_each_nm2": {"Cl*": 4.5, "O*": 0.13}, "most_limiting_step": "HCOOH* → HCOO* + H*, in the dose and purge of HCOOH. Its barrier on the bare face is 0.45 eV. Made ten times faster both ways, it raises the growth a few cycles later from 0.075 to 0.19, the most of 8 tried that pile up no residue. Over the last 20 of 200 more cycles the mean growth is 0.16 with that haste, and 0.071 without."}}, "rev-vdW-DF2, if every adsorbate crowds every other": {"50 to 175 °C": "no growth of Ni", "200 to 225 °C": "no growth of Ni, with solid NiCl2 favoured", "250 to 275 °C": "no growth of Ni", "300 to 350 °C": "self-limited growth", "375 to 500 °C": "unlimited growth, with solid NiO favoured", "525 to 650 °C": "unlimited growth"}, "rev-vdW-DF2, if a metal atom can join or leave the film with one halogen, as at a kink": {"50 to 200 °C": "no growth of Ni", "225 to 300 °C": "self-limited growth", "325 to 500 °C": "unlimited growth, with solid NiO favoured", "525 to 650 °C": "unlimited growth"}}, "one_simulated_cycle": {"about": "Cycle 12 of rev-vdW-DF2's simulation at 300 °C, on each nm². Only the largest amounts are given.", "doses": [{"dose": "NiCl2", "gases_given_off_less_taken_up": {"NiCl2(g)": -1.6, "[NiCl2]2(g)": -0.078, "Cl2(g)": 0.042}, "left_after_its_purge": {"Cl*": 6.0, "O*": 2.6}}, {"dose": "HCOOH", "gases_given_off_less_taken_up": {"HCOOH(g)": -4600, "CO2(g)": 4600, "H2(g)": 4600, "CO(g)": 8.5, "H2O(g)": 8.5}, "left_after_its_purge": {"O*": 2.6, "Cl*": 2.5}}]}, "simulated_window_up_to_400_°C": {"rev-vdW-DF2": "225 to 350 °C", "r²SCAN+rVV10": "325 to 400 °C", "optB88-vdW": "225 to 350 °C", "RPBE": "275 to 400 °C", "agreement": "All have one, and share 325 to 350 °C.", "rev-vdW-DF2, if every adsorbate crowds every other": "300 to 350 °C", "rev-vdW-DF2, if a metal atom can join or leave the film with one halogen, as at a kink": "225 to 300 °C", "caveat": "Within rev-vdW-DF2's window, a long dose of the precursor by itself favours solid NiCl2. So it would condense at this pressure.", "solids_within_a_cycle": "At 300 °C rev-vdW-DF2 favours solid NiO after NiCl2, by 0.09 eV an atom. The model keeps such atoms on top, for another dose to remove, so a real film may be less pure, or that solid.", "self-limited growth, without the window's other conditions": {"rev-vdW-DF2": "225 to 350 °C", "r²SCAN+rVV10": "300 to 400 °C", "optB88-vdW": "225 to 350 °C", "RPBE": "275 to 400 °C"}}}